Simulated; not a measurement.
{"formula": "SmAsS", "space_group": "Pnma", "property": "electric field gradients and quadrupole couplings", "method": {"name": "r²SCAN", "program": "our DFT code", "known_error": "These runs use's own PAW data, which differ from the ground state's."}, "notes": ["The gradients are for atoms at rest. Vzz is the tensor's principal value of largest size. A coupling is the size of eQVzz/h, for the isotope's tabulated quadrupole moment Q (Stone, IAEA, INDC(NDS)-0833, 2021).", "In our tests on five metals of lanthanides with 4f in the core, each relaxed in both codes, our DFT code's and VASP's gradients at atoms other than the lanthanide and Pt differed by up to a quarter, and small ones and their asymmetries by more.", "Any hyperfine field from the 4f moments of Sm is left out.", "The remaining notes are on the crystal's structure and ground state.", "Sm is calculated as trivalent, with its 4f electrons held in the core, so their moment and levels are left out. Its PAW file is pslibrary's, regenerated with an added f projector that was set by agreement with VASP.", "Sm's empty 4f level may really lie below the conduction band, and narrow the gap."], "caution": "Some of these results are doubtful; see the notes after them.", "structure": {"cell": {"a": 17.316, "b": 3.872, "c": 3.919}, "sites": [["Sm", "4c", 0.1454, 0.25, 0.2666], ["As", "4c", 0.0016, 0.25, 0.7886], ["S", "4c", 0.3132, 0.25, 0.2641]], "relaxed_in": "r²SCAN", "starting_structure": "a measured one from the Crystallography Open Database"}, "values": {"sites": {"Sm": {"Vzz_1e21_V_per_m2": null}, "As": {"Vzz_1e21_V_per_m2": -30.8, "asymmetry": 0.21, "Vzz_axis": "along a", "isotope": "75As", "quadrupole_coupling_size_MHz": 232, "highest_NQR_line_MHz": 117}, "S": {"Vzz_1e21_V_per_m2": -2.51, "asymmetry": 0.19, "isotope": "33S", "quadrupole_coupling_size_MHz": 4.22, "highest_NQR_line_MHz": 2.12}}}, "ground_state": {"method": "r²SCAN", "program": "our DFT code", "energy_above_hull_meV_per_atom": 0, "magnetic_order_without_4f_moments": "none"}, "notes_on_the_results": {"notes": ["In 10²¹ V/m², Vzz comes out as +3.79 (asymmetry 0.44) at Sm. That isn't given as a value, since the 4f electrons are frozen as a round shell, which leaves out their own gradient.", "By Löwdin's projections in our DFT code, As's p orbital along the axis of Vzz holds 1.46 electrons, and the two across it 1.00 each on average. These counts move charge from anions to cations, so they compare only between sites with like neighbours, and to about 0.03 electron. In our tests such counts followed large changes of a gradient, but not always those of about 10%.", "At S, a coarser mesh of k-points may change the gradient by up to a quarter, or by 0.04 × 10²¹ V/m² where it is small.", "The remaining notes are on the crystal's structure and ground state.", "The ground state's bands, in r²SCAN, touch or overlap only slightly, and that functional can close a real gap."]}, "run_times": {"this_property": ["Our DFT code, r²SCAN single point with electric field gradients (12 atoms, 756 k-points): 37 s on 4 vCPUs (Intel Xeon).", "Our DFT code, r²SCAN single point with electric field gradients on a coarser k-mesh as a check (12 atoms, 324 k-points): 22 s on 4 vCPUs (AMD EPYC).", "Our DFT code, r²SCAN single point (12 atoms, 160 k-points): 40 s on 4 vCPUs (AMD EPYC).", "Together these used 6.6 vCPU-minutes."]}}